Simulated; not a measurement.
{"step": "CH2CHCHC* → CHCHCHC* + H*", "face": "W(110)", "about": "Part of a network of reactions for the thermal atomic layer deposition of W on itself. The slab was cut from the crystal at rev-vdW-DF2's lattice (a = 3.172 Å), and is 6.7 Å thick, with its lowest 50% of atoms held. In rev-vdW-DF2's tests of this slab with Cl, CO and an adatom, a finer k-mesh than the energies' moved an energy of adsorption by up to 0.04 eV (2.1%), a wider cell (where the site was the same) by 0.010 eV (0.5%), and more held layers by 0.02 eV (0.8%), where the percentages are of those energies' mean size.", "method": "Plane-wave PAW DFT in our DFT code. rev-vdW-DF2 made the structures and vibrations, from starts that learned potentials proposed, and r²SCAN+rVV10, optB88-vdW and RPBE are single points on those structures. optB88-vdW is close kin to rev-vdW-DF2, so their agreement shows little, and RPBE has no dispersion, so it binds large fragments too weakly. A star marks what is adsorbed. Each fragment is alone in its cell on a clean face, where a film that grows is crowded and rough. Energies are electronic, with no zero-point energy unless they say so. The slab is W64, with its lowest 32 atoms held, in a cell of 1.14 nm² by 22.5 Å, with a dipole correction. Its k-mesh is 3×3 for structures and 3×3 for energies, which are extrapolated from a Gaussian smearing of 0.2 eV. Each energy had a search for lower electronic states. rev-vdW-DF2's also tested for a magnet, and the other methods have spin only where it found one. Wavenumbers are with the slab held still, so by the reduced mass the stretch of a bond to one of its atoms is too low, by up to about half where that atom is much the lighter. Reactants and products are each at their lowest found, and apart, from runs that aren't among those timed here. Atoms count as bonded within 1.22 times the sum of their covalent radii plus 0.1 Å, and hollows of different stacking aren't told apart.", "search": "The learned potential PET-MAD began 18 scans and 40 guesses with the bonds half made, and refined the lowest, which it also tried at 24 other places. Another learned potential climbed from 32 copies of the lowest tops. DFT tried 2 of the lowest paths, and a lower one may exist. Moves between sites and conformers are taken to be faster than the step. One calculator jumped between all these structures, which is the likely cause of any warning on its trajectory's energy.", "known_errors": ["Against 15 barriers of small molecules on Ru, Rh, Ir and NiAl, derived from measurements (three are those of functionals that match molecular beams, one of them RPBE), the mean absolute error was 0.41 eV (46% of the mean size) in rev-vdW-DF2, 0.50 (55%) in r²SCAN+rVV10, 0.35 (39%) in optB88-vdW and 0.16 (18%) in RPBE. On average rev-vdW-DF2 put the 7 from the gas 0.56 eV (77%) too low, the 5 splittings on the surface 0.29 eV (31%) too low and the 3 recombinations 0.28 eV (22%) too high. In rev-vdW-DF2, 29 differences between them of over 0.2 eV (0.87 on average) were 58% off, and 86% had the right sign. So rev-vdW-DF2 missed our pass mark (0.2 eV and 25%, with differences under 50% off and 85% right in sign). RPBE met it. Trends between faces are barely tested. No measured case had a halogen, a precursor or a large ligand, or was on Mo or a silicide.", "A random 162 steps were searched again on PET-MAD alone, about three times as hard and from another seed. In rev-vdW-DF2 its top was over 0.1 eV lower (about 14% of a typical barrier) in 24, and that much higher in 11. Only 10 of the lower ones were converged saddles that lead to the products, and those were at most 0.5 eV lower.", "As a test of the program alone, VASP made r²SCAN+rVV10 single points on the same structures for 1099 steps of smaller fragments without spin. Its barriers differed from our DFT code's by a mean 0.004 eV (0.6% of their mean size), and by at most 0.03."], "outcome": "The top is a saddle that was converged on DFT's forces, with a negative curvature along its mode. DFT relaxations from its two sides gave the structures before and after it. Those could stop at 0.05 eV/Å, so either may be a shelf and no true minimum.", "top_above_the_reactants_eV": {"rev-vdW-DF2": 0.25, "r²SCAN+rVV10": 0.26, "optB88-vdW": 0.28, "RPBE": 0.27, "range": "0.03 eV, 11% of their mean size (0.03 eV without RPBE)"}, "reaction_energy_eV": {"rev-vdW-DF2": -0.79, "r²SCAN+rVV10": -0.91, "optB88-vdW": -0.76, "RPBE": -0.79, "range": "0.15 eV, 18% of their mean size (0.15 eV without RPBE)", "signs": "agree"}, "rates": {"about": "By transition-state theory, at kT/h over the highest in free energy of the top and the two sides, with no tunnelling, diffusion or count of equivalent paths. Where two fragments meet, a constant is per site, and is to be multiplied by both coverages. The adsorbate's atoms vibrate harmonically on a rigid slab, with imaginary modes and those under 50 cm⁻¹ raised to that, which understates the entropy of what is loosely bound.", "°C": [200, 300, 400], "forward": {"rev-vdW-DF2_zero_point_change_to_the_top_eV": -0.12, "rev-vdW-DF2_prefactor_over_the_top_at_300_°C_per_s": "9.6e+12", "log10_rate_constant_per_s": {"rev-vdW-DF2": [11.6, 11.9, 12.1], "r²SCAN+rVV10": [11.4, 11.7, 12.0], "optB88-vdW": [11.2, 11.6, 11.9], "RPBE": [11.3, 11.7, 11.9], "range": [0.4, 0.3, 0.2], "range_without_RPBE": [0.4, 0.3, 0.2]}}, "backward": {"rev-vdW-DF2_zero_point_change_to_the_top_eV": -0.01, "rev-vdW-DF2_prefactor_over_the_top_at_300_°C_per_s": "9.6e+12", "log10_rate_constant_per_s": {"rev-vdW-DF2": [2.0, 3.9, 5.3], "r²SCAN+rVV10": [0.5, 2.7, 4.3], "optB88-vdW": [1.9, 3.9, 5.3], "RPBE": [1.8, 3.8, 5.2], "range": [1.5, 1.2, 1.0], "range_without_RPBE": [1.5, 1.2, 1.0]}}}, "in_rev-vdW-DF2": {"apart": {"CH2CHCHC*": "C to 3 W (×2); C to 1 W; C to 2 W; H to 1 W", "CHCHCHC*": "C to 3 W (×2); C to 1 W; C to 2 W", "H*": "H to 3 W"}, "along_the_path": {"before": {"eV_against_the_top_on_the_structures_mesh": -0.25, "parting_C6–H8_Å": 1.16, "bonded": "C to 3 W (×2); C to 1 W; C to 2 W; H to 1 W"}, "top": {"eV_against_the_top_on_the_structures_mesh": 0.0, "parting_C6–H8_Å": 1.53, "bonded": "C to 3 W (×2); C to 1 W; C to 2 W; H to 1 W"}, "after": {"eV_against_the_top_on_the_structures_mesh": -1.0, "parting_C6–H8_Å": 3.17, "bonded": "C to 3 W (×2); C to 1 W; C to 2 W; H to 3 W"}}, "at_the_top": {"bonds_to_the_slab_Å": {"C1–W(s)": [2.03, 2.22, 2.32], "C2–W(s)": [2.25], "C4–W(s)": [2.42, 2.53], "C6–W(s)": [2.24, 2.3, 2.35], "H8–W(s)": [1.81]}, "own_bonds_Å": {"C1–C2": 1.42, "C2–H3": 1.09, "C2–C4": 1.47, "C4–H5": 1.1, "C4–C6": 1.5, "C6–H7": 1.11}, "bader_charge_e": -1.82, "bader_charges_e": {"C1": -0.89, "C2": -0.14, "H3": 0.06, "C4": -0.22, "H5": 0.05, "C6": -0.61, "H7": 0.06, "H8": -0.12}, "work_function_eV": {"clean": 5.02, "with_it": 4.57}, "d_band_centre_of_the_bonded_atoms_when_clean_eV": 0.0, "largest_move_of_a_slab_atom_Å": 0.14, "wavenumbers_cm-1": "999i 184 225 277 312 383 463 480 493 574 698 753 816 877 903 1043 1067 1182 1261 1326 1713 2848 2981 3036", "structure_Å": "C1 0.00 0.00 1.39; C2 -0.69 -0.92 2.22; H3 -0.21 -1.51 3.01; C4 -2.15 -1.03 2.07; H5 -2.63 -1.70 2.80; C6 -2.92 0.17 1.61; H7 -3.65 0.55 2.36; H8 -2.13 1.48 1.73; W(s) -0.69 -1.67 0.10; W(s) -1.57 1.07 0.06; W(s) 1.16 1.01 0.07; W(s) -3.39 -1.53 0.06; W(s) -4.37 1.01 0.02"}}, "run_times": ["a search for a fragment's poses with the learned potential PET-MAD (72 atoms): 287 s on 16 vCPUs (AMD EPYC).", "a search for a step's saddles with the learned potential PET-MAD (72 atoms): 309 s on 16 vCPUs (AMD EPYC).", "rev-vdW-DF2 search for a saddle and its ends in our DFT code, with the learned potential PET-MAD choosing the steps (72 atoms): 695 s on 16 vCPUs (AMD EPYC).", "rev-vdW-DF2 relaxation of a slab in our DFT code (64 atoms): 78 s on 16 vCPUs (Intel Xeon).", "rev-vdW-DF2 single point on a slab in our DFT code, with a search for lower electronic states, 3 runs (64 to 72 atoms): 35 to 620 s each on 16 vCPUs (AMD EPYC, Intel Xeon).", "r²SCAN+rVV10 single point on a slab in our DFT code, with a search for lower electronic states, 2 runs (64 to 72 atoms): 196 to 528 s each on 16 vCPUs (Intel Xeon).", "optB88-vdW single point on a slab in our DFT code, with a search for lower electronic states, 2 runs (64 to 72 atoms): 75 to 125 s each on 16 vCPUs (AMD EPYC, Intel Xeon).", "RPBE single point on a slab in our DFT code, with a search for lower electronic states, 2 runs (64 to 72 atoms): 36 to 87 s each on 16 vCPUs (AMD EPYC, Intel Xeon).", "searches for saddles and their ends with a learned potential, and not DFT (72 atoms): 15 s on one shared H100.", "rev-vdW-DF2 force constants of an adsorbate by finite differences in our DFT code, 2 runs (72 atoms): 638 to 1,693 s each on 16 vCPUs (AMD EPYC, Intel Xeon)."]}